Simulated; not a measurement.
{"formula": "Nb4FeSi3", "space_group": "I4/mcm", "property": "electric field gradients and quadrupole couplings", "method": {"name": "r²SCAN", "program": "dft", "known_error": "In our tests on 74 crystals, none a known magnet or with a U, 83 quadrupole couplings lay typically 10% from the measured ones, but small ones can be far off, and in four salts with nearly degenerate d orbitals Fe's Mössbauer splittings were mostly 1.6 to 3 times too large."}, "notes": ["The gradients are for atoms at rest. Vzz is the tensor's principal value of largest size. A coupling is the size of eQVzz/h, for the isotope's tabulated quadrupole moment Q (Stone, IAEA, INDC(NDS)-0833, 2021). A site's number counts its element's sites in the structure's order.", "The gradients are those of the magnetic state, whose order, uneven filling of the orbitals or slight distortion can give a site a gradient or an asymmetry that the structure's symmetry forbids. Where it makes a site's atoms differ, the largest is given. An NQR line leaves out the hyperfine field of that order, which would split it.", "The remaining notes are on the crystal's structure and ground state.", "r²SCAN puts the magnetic metals Cr, Fe and Co too low in energy beside many of their compounds, so one that has been made can seem unstable, most of all where that element is among its competing phases.", "r²SCAN can give a metal moments that are too large, or that the real one lacks, and can choose the wrong order."], "caution": "Some of these results are doubtful; see the notes after them.", "values": {"sites": {"Nb": {"Vzz_1e21_V_per_m2": 3.15, "asymmetry": 0.26, "Vzz_axis": "at right angles to c", "isotope": "93Nb", "quadrupole_coupling_size_MHz": 24.4, "highest_NQR_line_MHz": 4.04}, "Fe": {"Vzz_1e21_V_per_m2": -4.17, "asymmetry": 0.0}, "Si1": {"Vzz_1e21_V_per_m2": 3.66, "asymmetry": 0.0}, "Si2": {"Vzz_1e21_V_per_m2": 1.86, "asymmetry": 0.14}}}, "structure": {"cell": {"a": 9.922, "c": 4.906}, "sites": [["Nb", "16k", 0.083, 0.2174, 0], ["Fe", "4b", 0, 0.5, 0.25], ["Si", "4a", 0, 0, 0.25], ["Si", "8h", 0.1518, 0.6518, 0]], "relaxed_in": "r²SCAN", "starting_structure": "a calculated one from the Alexandria database"}, "ground_state": {"method": "r²SCAN", "program": "dft", "energy_above_hull_meV_per_atom": 29, "magnetic_order": "ferromagnetic"}, "notes_on_the_results": {"notes": ["By Löwdin's projections, Nb's d orbitals hold 4.44 electrons, and dxy + dx²−y² − (dxz + dyz)/2 − dz² is +0.06, with z along the axis of Vzz. These counts move charge from anions to cations, so they compare only between sites with like neighbours, and to about 0.03 electron. A positive imbalance makes Vzz more positive, but uneven p orbitals, which aren't counted, often outweigh it.", "At Fe, Si1 and Si2, a coarser mesh of k-points may change the gradient by up to a quarter, or by 0.04 × 10²¹ V/m² where it is small."]}, "run_times": {"this_property": ["r²SCAN single point with electric field gradients, 2 runs (16 atoms, spin-polarised): 38 s (360 k-points) and 59 s (1,029 k-points) on 16 vCPUs (AMD EPYC).", "r²SCAN single point (16 atoms, 384 k-points, spin-polarised): 37 s on 16 vCPUs (AMD EPYC).", "Together these used 36 vCPU-minutes."]}}